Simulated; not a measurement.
{"formula": "C16H12Br2CuN2O2", "space_group": "P-1", "property": "effective masses", "method": {"name": "r²SCAN+rVV10 without spin–orbit coupling or phonons, as the bare bands' conductivity masses, averaged over each edge's carriers at 300 K", "program": "The DFT code and BoltzTraP2 26.3.1"}, "notes": ["A carrier's mass is the harmonic mean over directions.", "The distance to the next band is the least at one k-point, among the states within 0.1 eV of the edge.", "The moments are held in their order, which a real crystal may have lost at 300 K. Another order, even of nearly the same energy, can halve or double a heavy mass.", "Values are capped at 50 mₑ. A heavier mass is only rough, and the interpolation's noise can make it far too light.", "Coordinates of k are in the reciprocal axes of the conventional cell.", "The remaining notes are on the crystal's structure and ground state.", "Without a U, the gap in r²SCAN+rVV10 of a compound with moments on an open d shell can be several times too narrow.", "r²SCAN+rVV10 can choose the wrong magnetic order, or give one to a crystal that really has none."], "caution": "Some of these results are doubtful; see the notes after them.", "structure": {"cell": {"a": 8.154, "b": 9.574, "c": 10.942, "alpha": 116.96, "beta": 92.59, "gamma": 101.06}, "sites": [["N", "2i", 0.0927, 0.1787, 0.2138], ["N", "2i", 0.1905, 0.3615, 0.1017], ["H", "2i", 0.0687, 0.688, 0.4585], ["H", "2i", 0.1016, 0.1053, 0.3625], ["H", "2i", 0.1189, 0.0221, 0.5764], ["H", "2i", 0.2039, 0.8365, 0.3417], ["H", "2i", 0.2572, 0.4947, 0.3153], ["H", "2i", 0.3246, 0.2786, 0.35], ["H", "2i", 0.3299, 0.582, 0.8877], ["H", "2i", 0.3352, 0.1623, 0.1702], ["H", "2i", 0.3559, 0.5235, 0.065], ["H", "2i", 0.3793, 0.803, 0.1956], ["H", "2i", 0.4309, 0.4481, 0.226], ["H", "2i", 0.4721, 0.9111, 0.0418], ["Cu", "2i", 0.0155, 0.7978, 0.9341], ["C", "2i", 0.0118, 0.6612, 0.3566], ["C", "2i", 0.0176, 0.7142, 0.1573], ["C", "2i", 0.0228, 0.1071, 0.2798], ["C", "2i", 0.0877, 0.7439, 0.2905], ["C", "2i", 0.1403, 0.4034, 0.9037], ["C", "2i", 0.1382, 0.4577, 0.7088], ["C", "2i", 0.1522, 0.9722, 0.7474], ["C", "2i", 0.2085, 0.0369, 0.66], ["C", "2i", 0.2133, 0.4898, 0.8366], ["C", "2i", 0.2349, 0.4337, 0.0298], ["C", "2i", 0.267, 0.9897, 0.8591], ["C", "2i", 0.2738, 0.2499, 0.245], ["C", "2i", 0.2986, 0.4009, 0.228], ["C", "2i", 0.3737, 0.1175, 0.6804], ["C", "2i", 0.436, 0.0757, 0.8764], ["C", "2i", 0.4888, 0.1373, 0.7889], ["O", "2i", 0.0975, 0.7941, 0.1002], ["O", "2i", 0.2263, 0.9329, 0.9441], ["Br", "2i", 0.2434, 0.572, 0.6178], ["Br", "2i", 0.445, 0.1973, 0.5558]], "relaxed_in": "r²SCAN+rVV10", "starting_structure": "a measured one from the Crystallography Open Database"}, "values": {"electron_mass_mₑ": "over 50", "electron_masses_by_direction_mₑ": {"at 7° from [110]": "over 50", "at 20° from c": "over 50", "at 21° from [1−1−1]": "over 50"}, "electron_density_of_states_mass_mₑ": 19, "effective_density_of_conduction_states_at_300_K_per_cm3": 2.1e+21, "conduction_bottom_at": "Γ", "distance_to_the_next_conduction_band_of_its_spin_eV": 0.25, "hole_mass_mₑ": "over 50", "hole_masses_by_direction_mₑ": {"at 9° from [11−1]": "over 50", "at 23° from [101]": "over 50", "at 26° from [1−1−1]": "over 50"}, "hole_density_of_states_mass_mₑ": 18, "effective_density_of_valence_states_at_300_K_per_cm3": 1.9e+21, "valence_top_at": "zone-boundary point k = (0.5, 0, −0.5)", "distance_to_the_next_valence_band_of_its_spin_eV": 0.06}, "ground_state": {"method": "r²SCAN+rVV10", "program": "dft", "energy_above_hull_meV_per_atom": 308, "magnetic_order": "antiferromagnetic", "kind_of_order_is_decided_in_this_method": false}, "notes_on_the_results": {"notes": ["Electrons, whose edge lies at Γ: 160 mₑ at 7° from [110], 580 at 20° from c and 1900 at 21° from [1−1−1], with a harmonic mean of 360. Their density-of-states mass, with all bands and valleys, is 18.9 mₑ. At the edge's own wavevector, the next band of its spin lies 0.38 eV higher. Among the states within 0.1 eV of the edge, that vertical distance falls to about 0.25 eV.", "Holes, whose edge lies at the zone-boundary point k = (0.5, 0, −0.5): 67 mₑ at 9° from [11−1], 230 at 23° from [101] and 400 at 26° from [1−1−1], with a harmonic mean of 140. Their density-of-states mass, with all bands and valleys, is 18.2 mₑ. At the edge's own wavevector, the next band of its spin lies 0.22 eV lower. Among the states within 0.1 eV of the edge, that vertical distance falls to about 0.06 eV.", "HSE06 puts the conduction bottom at zone-boundary point k = (0, 0.5, −0.5), so the electrons' masses may differ from these.", "HSE06 puts the valence top at zone-boundary point k = (0, 0.5, −0.5), so the holes' masses may differ from these.", "The remaining notes are on the crystal's structure and ground state.", "The magnetic order is undecided, since the lowest states are too close to rank with confidence.", "The gap depends on the order: in r²SCAN+rVV10 and on the same k-points, another state, with a net moment of 1.0 μB per formula unit, has a gap that is 0.06 eV narrower."], "on_the_method": {"known_error": "We have no test on magnets or on crystals of molecules or on bands as narrow as its electrons' and holes', whose masses depend strongly on the functional, and whose real carriers often hop as small polarons."}}, "run_times": {"this_property": ["r²SCAN+rVV10 single point with band energies, 6 runs (70 atoms, 60 k-points, spin-polarised): from 95 s (bands at 2 k-points) to 6.6 min (bands at 320 k-points) on 16 vCPUs (AMD EPYC), summing to 24 min.", "BoltzTraP2, band interpolation and Boltzmann transport (70 atoms, 14 bands, 552 irreducible k-points): 5 s on 4 vCPUs (AMD EPYC).", "Together these used 6.4 vCPU-hours."]}}